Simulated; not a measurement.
{"formula": "CuF", "space_group": "F-43m", "property": "relaxed structure and ground state", "method": {"name": "revPBE", "program": "dft", "in_general": "The crystal is relaxed with density functional theory in a plane-wave PAW code, using revPBE, a GGA functional, with spin. DFT starts from a learned potential's guess (PET-MAD or PET-OMat) where that lies near the starting structure, and from the starting structure too where the guess goes far. A few collinear magnetic orders are tried wherever a moment survives, and the relaxation keeps the starting symmetry unless such an order lowers it. All this is at 0 K, for perfectly ordered crystals, without zero-point energy, spin–orbit coupling, a Hubbard U or long-range dispersion forces.", "caveats": ["This zinc-blende CuF rests on an early report, and its existence is doubted."]}, "structure": {"cell": {"a": 4.959}, "sites": [["Cu", "4a", 0, 0, 0], ["F", "4c", 0.25, 0.25, 0.25]], "relaxed_in": "revPBE", "starting_structure": "a calculated one from the Materials Project", "before_relaxation": {"space_group": "F-43m", "cell": {"a": 4.847}, "sites": [["Cu", "4a", 0, 0, 0], ["F", "4c", 0.25, 0.25, 0.25]]}}, "values": {"volume_Å3_per_atom": 15.24, "density_g_per_cm3": 4.5, "formation_energy_eV_per_atom": -0.725, "band_gap_eV": 0.0, "magnetic_order": "none"}, "notes_on_the_results": {"notes": ["Relaxed CuF: space group F-43m, 2 atoms in the primitive cell, 15.24 Å³ per atom, 4.50 g/cm³", "Neighbours: Cu has 4 F at 2.15 Å [CuF₄ tetrahedron]. F has 4 Cu at 2.15 Å. The shortest Cu–Cu distance is 3.51 Å.", "Formation energy: −0.725 eV per atom, from fcc Cu (space group Fm-3m) and F₂ molecules.", "Magnetism: no moments. No lower state came from starting with parallel or opposed spins. The first, coarse run had moments, which died in the relaxation.", "Band gap (revPBE): none, or under 0.05 eV, as the valence and conduction bands touch or nearly do. The density of states at the Fermi level, averaged over about 0.1 eV, is 0.82 per eV per atom."]}, "run_times": {"this_calculation": ["The learned potential PET-MAD, first guess at the structure, which DFT may not use (2 atoms): 13 s on 4 vCPUs (Intel Xeon).", "revPBE single point, 7 runs: from 1 s (2 atoms, 8×8×8 k-mesh, light settings) to 16 s (4 atoms, 256 k-points, spin-polarised, light settings) on 4 vCPUs, summing to 35 s.", "revPBE relaxation, 2 runs (2 atoms): 4 s (19×19×19 k-mesh, 2 steps) and 27 s (15×15×15 k-mesh, spin-polarised, 8 steps) on 4 vCPUs (AMD EPYC).", "revPBE single point with band energies (2 atoms, 11×11×11 k-mesh, bands at 232 k-points): 4 s on 4 vCPUs (Intel Xeon).", "Together these used 5.5 vCPU-minutes."]}}